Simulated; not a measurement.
{"formula": "Y4RhAl", "space_group": "F-43m", "property": "electric field gradients and quadrupole couplings", "method": {"name": "r²SCAN", "program": "dft", "known_error": "In our tests on 74 crystals, 83 quadrupole couplings of various elements lay typically 10% from the measured ones, and within 25% four times in five, though small ones can be far off."}, "notes": ["The gradients are for atoms at rest. Vzz is the tensor's principal value of largest size. A coupling is the size of eQVzz/h, for the isotope's tabulated quadrupole moment Q (Stone, IAEA, INDC(NDS)-0833, 2021). A site's number counts its element's sites in the structure's order."], "caution": "Some of these results are doubtful; see the notes after them.", "values": {"sites": {"Y1": {"Vzz_1e21_V_per_m2": -1.85, "asymmetry": 0.0}, "Y2": {"Vzz_1e21_V_per_m2": 1.51, "asymmetry": 0.09}, "Y3": {"Vzz_1e21_V_per_m2": -4.89, "asymmetry": 0.11}, "Rh": {"Vzz_1e21_V_per_m2": 9.99, "asymmetry": 0.0}, "Al": {"Vzz_1e21_V_per_m2": 1.24, "asymmetry": 0.0, "Vzz_axis": "along ⟨111⟩", "isotope": "27Al", "quadrupole_coupling_size_MHz": 4.38, "highest_NQR_line_MHz": 1.31}}}, "structure": {"cell": {"a": 13.52}, "sites": [["Y", "16e", 0.1015, 0.1015, 0.1015], ["Y", "24f", 0.3126, 0, 0], ["Y", "24g", 0.5574, 0.25, 0.25], ["Rh", "16e", 0.8921, 0.8921, 0.8921], ["Al", "16e", 0.3275, 0.3275, 0.3275]], "relaxed_in": "r²SCAN", "starting_structure": "a calculated one from the Materials Cloud three-dimensional crystals database, as copied in the data set Massive Atomic Diversity"}, "ground_state": {"method": "r²SCAN", "program": "dft", "energy_above_hull_meV_per_atom": 0, "magnetic_order": "none"}, "notes_on_the_results": {"notes": ["Among the atoms of Al, Vzz lies along 4 different directions.", "By Löwdin's projections, Al's p orbital along the axis of Vzz holds 0.76 electrons, and the two across it 0.89 each on average. These counts move charge from anions to cations, so they compare only between sites with like neighbours, and to about 0.03 electron. In our tests an imbalance of under 0.2 electron followed the gradient poorly.", "At Y1, Y2, Y3 and Rh, a coarser mesh of k-points may change the gradient by up to a quarter, or by 0.04 × 10²¹ V/m² where it is small."]}, "run_times": {"this_property": ["r²SCAN single point with electric field gradients, 2 runs (24 atoms): 14 s (7×7×7 k-mesh) and 15 s (6×6×6 k-mesh) on 16 vCPUs (AMD EPYC).", "r²SCAN single point (24 atoms, 6×6×6 k-mesh): 21 s on 16 vCPUs (AMD EPYC).", "Together these used 13 vCPU-minutes."]}}